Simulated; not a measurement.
{"formula": "Hf6MnGe2", "space_group": "P-62m", "property": "electric field gradients and quadrupole couplings", "method": {"name": "r²SCAN", "program": "dft", "known_error": "In our tests on 74 crystals, none a known magnet or with a U, 83 quadrupole couplings lay typically 10% from the measured ones, but small ones can be far off, and in four salts with nearly degenerate d orbitals Fe's Mössbauer splittings were mostly 1.6 to 3 times too large."}, "notes": ["The gradients are for atoms at rest. Vzz is the tensor's principal value of largest size. A coupling is the size of eQVzz/h, for the isotope's tabulated quadrupole moment Q (Stone, IAEA, INDC(NDS)-0833, 2021). A site's number counts its element's sites in the structure's order.", "Spin–orbit coupling is left out, which can move the gradients at and beside Hf. In our tests it moved some heavy elements' by next to nothing, and Bi's in Bi₂Se₃ by over half.", "The gradients are those of the magnetic state, whose order, uneven filling of the orbitals or slight distortion can give a site a gradient or an asymmetry that the structure's symmetry forbids. Where it makes a site's atoms differ, the largest is given. An NQR line leaves out the hyperfine field of that order, which would split it.", "The remaining notes are on the crystal's structure and ground state.", "r²SCAN can give a metal moments that are too large, or that the real one lacks, and can choose the wrong order."], "caution": "Some of these results are doubtful; see the notes after them.", "structure": {"cell": {"a": 7.382, "c": 3.688}, "sites": [["Hf", "3f", 0.4056, 0, 0], ["Hf", "3g", 0.7508, 0, 0.5], ["Mn", "1a", 0, 0, 0], ["Ge", "2d", "1/3", "2/3", 0.5]], "relaxed_in": "r²SCAN", "starting_structure": "a calculated one from the Alexandria database"}, "values": {"sites": {"Hf1": {"Vzz_1e21_V_per_m2": -13.7, "asymmetry": 0.51, "isotope": "177Hf", "quadrupole_coupling_size_MHz": 1116, "highest_NQR_line_MHz": 233}, "Hf2": {"Vzz_1e21_V_per_m2": -2.69, "asymmetry": 0.17, "isotope": "177Hf", "quadrupole_coupling_size_MHz": 219, "highest_NQR_line_MHz": 46.8}, "Mn": {"Vzz_1e21_V_per_m2": 3.34, "asymmetry": 0.0, "Vzz_axis": "along c", "isotope": "55Mn", "quadrupole_coupling_size_MHz": 26.6, "highest_NQR_line_MHz": 7.99}, "Ge": {"Vzz_1e21_V_per_m2": 2.69, "asymmetry": 0.0, "isotope": "73Ge", "quadrupole_coupling_size_MHz": 12.7, "highest_NQR_line_MHz": 2.12}}}, "ground_state": {"method": "r²SCAN", "program": "dft", "energy_above_hull_meV_per_atom": 63, "magnetic_order": "ferromagnetic"}, "notes_on_the_results": {"notes": ["By Löwdin's projections, Mn's d orbitals hold 5.80 electrons, and dxy + dx²−y² − (dxz + dyz)/2 − dz² is −0.12, with z along the axis of Vzz. These counts move charge from anions to cations, so they compare only between sites with like neighbours, and to about 0.03 electron. A positive imbalance makes Vzz more positive, but uneven p orbitals, which aren't counted, often outweigh it.", "At Hf1, Hf2 and Ge, a coarser mesh of k-points may change the gradient by up to a quarter, or by 0.04 × 10²¹ V/m² where it is small."]}, "run_times": {"this_property": ["r²SCAN single point with electric field gradients, 2 runs (9 atoms, spin-polarised): 92 s (1,377 k-points) and 2.5 min (2,662 k-points) on 16 vCPUs (AMD EPYC).", "r²SCAN single point (9 atoms, 672 k-points, spin-polarised): 4.5 min on 4 vCPUs (Intel Xeon).", "Together these used 82 vCPU-minutes."]}}